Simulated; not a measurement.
{"material": "amorphous SiO₂/largely crystalline HfO₂ with an oxide layer of La", "family": "dipole layers between amorphous silica and largely crystalline hafnia", "design": {"dopant": "La", "codopant": null, "share": 50}, "added_cations_1e14_per_cm2": {"La": 7.26}, "method": "Learned potentials made this structure. NEP89 quenched the two films, and PET-MAD relaxed them, and then, with every mass set to 25 u, melted the middle of the stack at 5000 K, held it at 3200 K for 4.5 ps, cooled it to 1400 K in 9 ps and then to 100 K, and relaxed it. r²SCAN at 500 eV (PAW, Γ point, dipole correction) then relaxed it for up to 12 steps, towards 0.12 eV/Å. Atoms tagged 0 stayed where the potentials put them, and those tagged 2 moved as one body. The undoped stacks' and crystalline oxides' values were calculated beforehand in the DFT code, with the same PAW files. A threshold shift is the vacuum step of a blank, which is the same stack with a layer of HfO₂, less this stack's.", "check_against_measurements": "This method missed its check: for six elements, differences between mean shifts were 0.32 V off, where 0.25 was allowed and predicting no change gives 0.44. That supports a large change's direction, and not its size. The other quantities are unchecked.", "limits": "There is no silicon channel, gate metal or fixed charge, and the layer was put at the interface by hand. The potentials have no explicit long-range electrostatics. PET-MAD's energies favour large dipoles more than r²SCAN's do, so it probably exaggerates differences between layers. The slab's free faces can set its gap. The melt's height is fixed by an assumed volume for each oxide, which the added thickness mostly repeats.", "note": "This is one small glass. Its step scatters from glass to glass by 0.6 to 1.2 V, depending on the layer, so only the mean of many is a prediction. A state's shares are as the DFT code divides it among the atoms, and another division would give other shares.", "zero_of_the_shifts": "The blank only adds HfO₂ to HfO₂, which should shift nothing, yet its vacuum step lies 0.26 ± 0.05 V from that of the stack with no layer, for an unknown cause. So the zero of these shifts is unsure by about that much, and those from the blank were mostly more negative than the measured ones.", "threshold_shift_of_all_cells_V": {"mean": -0.573, "standard_error": 0.06, "cells": 127, "mean_from_the_stack_with_no_layer": -0.309}, "r2SCAN": {"vacuum_step_hafnia_less_silica_eV": -0.505, "slab_gap_eV": 4.198, "highest_filled_state_shares": {"Si": 0.0, "O": 0.94, "Hf": 0.05, "La": 0.0}, "lowest_empty_state_shares": {"Si": 0.11, "O": 0.55, "Hf": 0.03, "La": 0.31}, "threshold_shift_V": -1.038, "largest_force_left_eV_per_angstrom": 0.055, "dopants": {"La": {"effective_coordination_number": 5.34, "oxygen_bond_angstrom": 2.43, "share_of_its_oxygens_on_Si": 0.6, "share_of_its_oxygens_on_Hf": 0.5}}, "Si_O_Si_bridges": 38, "oxygens_on_one_Si": 20, "O_O_bonds": 0}, "structure_from_the_learned_potentials": {"cell_angstrom": [10.5, 10.5, 29.0], "elements": "Si O Si Si Si O O O O Si O O Si O O O O O Si O O Si O O Si Si O Si O Si O O O O Si O O Si O Si O O O Si Si O Si Si Si O Si O O O Si O O O O O O O O Si O O O O O Si O O Hf O Hf O O O O O O Hf O O O Hf Hf O Hf O O Hf Hf Hf O O Hf O Hf O O Hf Hf Hf O Hf O O O Hf O O Hf Hf Hf O O O O O O Hf O O Hf O O O O O O O O O O Hf O O Hf Hf O O O O La O O O O La O La La O O La O O La O O La La O", "tags": "00001001110001000001110011011001110110111000011011000011100110111100100022121212221221212222211121112112212222112212212112211122222111111211111111111111111111111111", "positions_angstrom": [[8.664, 9.329, 6.03], [10.185, 8.838, 5.969], [7.684, 6.596, 5.883], [7.259, 2.282, 8.308], [1.241, 7.524, 15.129], [2.057, 10.131, 5.951], [5.978, 1.662, 7.515], [2.334, 6.03, 11.355], [4.736, 6.324, 12.345], [2.707, 2.334, 8.947], [9.453, 3.037, 5.036], [3.985, 9.291, 7.426], [4.941, 5.082, 6.056], [8.558, 0.139, 11.616], [10.035, 4.465, 7.285], [1.264, 8.725, 8.014], [8.048, 9.364, 7.55], [1.68, 3.224, 8.082], [7.469, 8.053, 8.349], [1.934, 9.792, 10.453], [3.744, 7.36, 9.606], [8.958, 9.186, 17.281], [6.226, 5.941, 5.54], [8.746, 0.332, 5.419], [5.217, 4.343, 8.988], [3.711, 6.943, 11.246], [8.416, 2.32, 7.193], [8.457, 10.241, 10.056], [4.108, 3.159, 9.224], [5.539, 1.998, 5.969], [4.389, 0.881, 5.699], [1.021, 3.209, 12.772], [0.428, 7.582, 10.335], [7.756, 1.087, 9.367], [3.386, 0.126, 6.74], [3.591, 2.227, 14.747], [0.49, 5.022, 9.706], [2.026, 5.938, 5.903], [0.494, 6.263, 15.832], [3.506, 9.839, 11.088], [6.757, 3.657, 8.972], [6.88, 1.986, 5.046], [7.811, 8.13, 5.281], [4.512, 8.522, 8.727], [0.859, 4.606, 8.199], [1.594, 0.449, 13.961], [2.594, 0.984, 15.183], [1.22, 8.806, 6.393], [0.766, 6.075, 10.914], [5.253, 5.246, 10.27], [9.922, 4.499, 5.656], [8.8, 5.603, 5.26], [1.813, 5.718, 7.504], [5.887, 7.891, 8.208], [10.128, 4.044, 12.95], [6.768, 2.316, 15.42], [3.541, 8.446, 11.938], [4.932, 5.23, 7.659], [3.539, 5.602, 5.437], [10.061, 10.05, 9.617], [2.073, 2.09, 10.402], [0.9, 5.006, 5.14], [4.592, 9.717, 9.863], [0.816, 8.978, 9.56], [7.824, 8.678, 9.843], [9.629, 4.214, 14.48], [4.967, 3.49, 5.745], [1.839, 7.519, 5.65], [3.782, 0.641, 11.96], [8.409, 1.913, 5.622], [7.998, 6.759, 7.497], [3.024, 1.074, 7.984], [6.209, 5.256, 22.438], [7.32, 3.506, 22.148], [4.388, 0.099, 19.887], [10.042, 0.004, 21.95], [6.102, 1.43, 20.296], [7.651, 1.757, 23.962], [0.517, 3.373, 18.008], [4.842, 1.753, 23.914], [10.041, 3.499, 21.946], [3.544, 0.003, 23.537], [1.376, 8.811, 16.191], [2.072, 0.002, 22.145], [7.322, 0.008, 22.148], [0.007, 10.062, 15.146], [0.957, 1.753, 22.427], [3.464, 5.102, 19.355], [0.959, 8.753, 22.43], [2.4, 8.754, 23.96], [2.4, 1.756, 23.953], [8.797, 3.503, 23.535], [0.959, 5.252, 22.428], [10.024, 3.444, 19.802], [0.906, 2.025, 20.236], [2.482, 10.413, 18.701], [6.21, 8.757, 22.436], [8.361, 4.45, 17.039], [9.919, 7.267, 19.858], [9.849, 0.047, 17.109], [4.793, 0.006, 21.954], [5.915, 8.458, 18.374], [3.09, 9.038, 17.346], [8.796, 0.006, 23.537], [7.653, 5.254, 23.964], [1.943, 1.82, 18.461], [10.094, 1.754, 23.906], [4.843, 5.255, 23.913], [2.071, 7.003, 22.146], [6.206, 1.756, 22.437], [4.553, 4.809, 15.732], [0.93, 5.527, 20.29], [3.545, 7.002, 23.538], [3.542, 3.503, 23.537], [2.664, 6.895, 19.945], [10.04, 7.002, 21.946], [4.843, 8.753, 23.91], [6.216, 9.242, 20.277], [2.4, 5.253, 23.959], [4.011, 8.385, 19.44], [5.036, 10.28, 18.047], [8.799, 7.004, 23.538], [7.653, 8.76, 23.964], [3.506, 1.922, 19.912], [4.664, 3.588, 19.716], [9.587, 7.841, 17.928], [4.792, 7.004, 21.953], [10.095, 5.251, 23.903], [4.792, 3.504, 21.955], [2.072, 3.505, 22.142], [10.095, 8.749, 23.906], [8.743, 8.831, 15.7], [1.109, 8.281, 20.283], [6.959, 6.807, 17.805], [0.323, 8.315, 14.039], [7.896, 0.107, 20.016], [8.731, 1.964, 19.446], [7.321, 7.007, 22.154], [5.036, 3.006, 16.212], [7.251, 5.054, 18.604], [4.727, 7.952, 16.807], [2.251, 7.128, 18.013], [6.101, 4.989, 20.29], [8.833, 8.876, 20.286], [0.393, 1.106, 11.948], [8.928, 5.293, 19.676], [7.052, 6.133, 13.964], [9.418, 1.033, 14.299], [8.935, 3.189, 12.188], [8.702, 6.285, 15.594], [10.314, 5.532, 12.141], [3.557, 2.919, 12.266], [6.888, 5.157, 11.92], [3.51, 10.311, 15.785], [5.891, 3.551, 18.072], [4.955, 6.916, 14.661], [5.829, 3.219, 12.506], [1.428, 1.367, 16.3], [2.31, 5.111, 16.95], [2.694, 6.904, 14.851], [7.618, 9.706, 18.086], [9.23, 2.508, 16.33], [7.355, 1.638, 13.225], [3.394, 2.946, 17.556]]}, "structure_after_r2SCAN": {"cell_angstrom": [10.5, 10.5, 29.0], "elements": "Si O Si Si Si O O O O Si O O Si O O O O O Si O O Si O O Si Si O Si O Si O O O O Si O O Si O Si O O O Si Si O Si Si Si O Si O O O Si O O O O O O O O Si O O O O O Si O O Hf O Hf O O O O O O Hf O O O Hf Hf O Hf O O Hf Hf Hf O O Hf O Hf O O Hf Hf Hf O Hf O O O Hf O O Hf Hf Hf O O O O O O Hf O O Hf O O O O O O O O O O Hf O O Hf Hf O O O O La O O O O La O La La O O La O O La O O La La O", "tags": "00001001110001000001110011011001110110111000011011000011100110111100100022121212221221212222211121112112212222112212212112211122222111111211111111111111111111111111", "positions_angstrom": [[8.664, 9.329, 6.03], [10.185, 8.838, 5.969], [7.684, 6.596, 5.883], [7.259, 2.282, 8.308], [1.092, 7.769, 14.76], [2.057, 10.131, 5.951], [5.978, 1.662, 7.515], [2.093, 6.248, 11.304], [4.44, 6.052, 12.18], [2.772, 2.381, 8.924], [9.453, 3.037, 5.036], [3.985, 9.291, 7.426], [4.941, 5.082, 6.056], [8.516, 0.119, 11.563], [10.035, 4.465, 7.285], [1.264, 8.725, 8.014], [8.048, 9.364, 7.55], [1.68, 3.224, 8.082], [7.469, 8.053, 8.349], [1.986, 9.768, 10.433], [3.686, 7.365, 9.568], [8.814, 9.544, 16.878], [6.226, 5.941, 5.54], [8.746, 0.332, 5.419], [5.324, 4.43, 8.997], [3.556, 6.971, 11.193], [8.416, 2.32, 7.193], [8.458, 10.232, 10.01], [4.132, 3.297, 9.274], [5.539, 1.998, 5.969], [4.389, 0.881, 5.699], [0.918, 3.511, 12.639], [0.228, 7.69, 10.2], [7.743, 1.08, 9.346], [3.386, 0.126, 6.74], [3.58, 2.331, 14.428], [0.441, 5.057, 9.672], [2.026, 5.938, 5.903], [0.357, 6.489, 15.44], [3.556, 9.894, 11.082], [6.8, 3.66, 8.94], [6.88, 1.986, 5.046], [7.811, 8.13, 5.281], [4.512, 8.522, 8.727], [0.859, 4.606, 8.199], [1.535, 0.655, 13.534], [2.592, 1.055, 14.753], [1.22, 8.806, 6.393], [0.565, 6.22, 10.806], [5.612, 5.496, 10.102], [9.922, 4.499, 5.656], [8.8, 5.603, 5.26], [1.813, 5.718, 7.504], [5.887, 7.891, 8.208], [9.96, 4.217, 12.725], [6.67, 2.469, 15.125], [3.662, 8.465, 11.933], [4.932, 5.23, 7.659], [3.539, 5.602, 5.437], [10.074, 10.164, 9.561], [2.133, 2.119, 10.368], [0.9, 5.006, 5.14], [4.634, 9.703, 9.851], [0.808, 9.061, 9.538], [7.85, 8.67, 9.826], [9.274, 4.458, 14.158], [4.967, 3.49, 5.745], [1.839, 7.519, 5.65], [3.953, 0.691, 11.901], [8.409, 1.913, 5.622], [7.998, 6.759, 7.497], [3.024, 1.074, 7.984], [6.051, 5.589, 21.966], [7.163, 3.839, 21.675], [4.257, 0.409, 19.422], [9.884, 0.337, 21.478], [5.962, 1.774, 19.82], [7.494, 2.09, 23.489], [0.427, 3.643, 17.522], [4.685, 2.086, 23.441], [9.883, 3.832, 21.474], [3.387, 0.336, 23.064], [1.228, 9.035, 15.839], [1.915, 0.336, 21.672], [7.165, 0.341, 21.676], [-0.063, 10.354, 14.813], [0.8, 2.086, 21.955], [3.322, 5.381, 18.912], [0.801, 9.086, 21.957], [2.243, 9.087, 23.487], [2.242, 2.089, 23.48], [8.639, 3.836, 23.062], [0.801, 5.585, 21.956], [9.936, 3.798, 19.32], [0.763, 2.338, 19.777], [2.381, 10.678, 18.296], [6.052, 9.09, 21.964], [8.221, 4.779, 16.675], [9.794, 7.595, 19.389], [9.768, 0.363, 16.765], [4.635, 0.339, 21.481], [5.793, 8.766, 17.95], [2.959, 9.27, 16.949], [8.638, 0.339, 23.064], [7.496, 5.588, 23.492], [1.821, 2.074, 18.019], [9.937, 2.087, 23.434], [4.686, 5.588, 23.44], [1.914, 7.336, 21.674], [6.049, 2.09, 21.965], [4.447, 5.038, 15.252], [0.798, 5.824, 19.824], [3.388, 7.336, 23.066], [3.385, 3.836, 23.064], [2.559, 7.183, 19.525], [9.882, 7.335, 21.474], [4.685, 9.086, 23.437], [6.091, 9.583, 19.822], [2.242, 5.586, 23.486], [3.894, 8.675, 19.023], [4.879, 10.549, 17.561], [8.641, 7.337, 23.065], [7.495, 9.093, 23.491], [3.361, 2.223, 19.467], [4.534, 3.878, 19.281], [9.43, 8.164, 17.461], [4.634, 7.337, 21.481], [9.937, 5.585, 23.43], [4.634, 3.837, 21.482], [1.914, 3.838, 21.669], [9.937, 9.082, 23.433], [8.584, 9.24, 15.292], [0.982, 8.588, 19.816], [6.885, 7.143, 17.398], [0.181, 8.576, 13.688], [7.786, 0.453, 19.572], [8.614, 2.33, 18.936], [7.163, 7.34, 21.681], [4.941, 3.284, 15.847], [7.118, 5.398, 18.21], [4.578, 8.124, 16.465], [2.107, 7.402, 17.615], [5.931, 5.336, 19.851], [8.715, 9.218, 19.8], [0.195, 1.411, 11.727], [8.801, 5.633, 19.254], [6.915, 6.602, 13.664], [9.35, 1.333, 13.981], [8.905, 3.264, 11.872], [8.576, 6.652, 15.281], [10.013, 5.728, 11.951], [3.525, 3.108, 12.13], [6.94, 5.201, 11.908], [3.474, 10.297, 15.214], [5.776, 3.882, 17.654], [4.781, 7.328, 14.239], [5.803, 3.246, 12.281], [1.459, 1.41, 15.905], [2.235, 5.392, 16.516], [2.54, 7.138, 14.501], [7.468, 10.076, 17.646], [8.96, 2.772, 16.014], [7.146, 1.564, 13.0], [3.293, 3.2, 17.12]]}, "run_times": ["melt and quench of 2 cells with the learned potential PET-MAD, 64 runs (164 atoms): 2,375 to 5,383 s each on 4 vCPUs (AMD EPYC, Intel Xeon).", "r²SCAN relaxation, 128 runs (164 atoms): 133 to 978 s each on 16 vCPUs (AMD EPYC, Intel Xeon).", "HSE06 single point, 4 runs (164 atoms): 462 to 799 s each on 16 vCPUs (AMD EPYC, Intel Xeon)."]}